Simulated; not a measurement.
{"formula": "Nd6TcO12", "space_group": "R-3", "property": "magnetic ground state among collinear orders", "method": {"name": "r²SCAN", "program": "our DFT code", "known_error": "On insulators without a U in our tests, it told rightly whether a magnet has a net moment or is an antiferromagnet in 124 of 135, missed measured ordered moments by 0.4 μB on average, and gave an order to 9 of 22 that really have none. Its competing phases and elements may have used any of our builds. Put on one zero, their energies agreed within 0.13 meV per atom in nine of ten, but about one magnetic run in fifty ended in another state."}, "notes": ["The moments are spins alone, and a site's is that within a sphere whose radius is about 0.4 of its atom's shortest bond. That holds only a third to three quarters of a 4d or 5d ion's spin.", "Nd is calculated as trivalent, with its 4f electrons held in the core, so their moment and levels are left out. Its PAW file is pslibrary's, regenerated with an added f projector that was set by agreement with VASP."], "caution": "Some of these results are doubtful; see the notes after them.", "structure": {"cell": {"a": 10.127, "c": 9.722}, "sites": [["Nd", "18f", 0.0471, 0.2574, 0.6457], ["Tc", "3a", 0, 0, 0], ["O", "18f", 0.0375, 0.2263, 0.4035], ["O", "18f", 0.0408, 0.1789, 0.8932]], "relaxed_in": "r²SCAN", "starting_structure": "a calculated one from the Alexandria database"}, "values": {"magnetic_order_without_4f_moments": "ferromagnetic", "kind_of_order_is_decided_in_this_method": false, "net_moment_without_4f_moments_μB_per_formula_unit": 1.0, "magnetisation_without_4f_moments_T": 0.04, "site_moments_without_4f_moments_μB": {"Tc": 0.57}, "list_of_orders": [{"order": "parallel spins", "energy_meV_per_magnetic_atom": 0}, {"order": "spins opposed in 1/3 of the Tc–Tc pairs at 6.68 Å", "energy_meV_per_magnetic_atom": 0.0}, {"order": "spins opposed in all of the Tc–Tc pairs at 6.68 Å", "energy_meV_per_magnetic_atom": 0.3}, {"order": "spins opposed in 2/3 of the Tc–Tc pairs at 6.68 Å", "energy_meV_per_magnetic_atom": 0.4}]}, "ground_state": {"method": "r²SCAN", "program": "our DFT code", "energy_above_hull_meV_per_atom": 0}, "notes_on_the_results": {"notes": ["By their coarse meshes of k-points, the list's energies can be several meV off.", "The magnetic order is undecided, since the lowest states are too close to rank with confidence. One of them has opposed spins and no net moment, and the values are for another.", "This is the lowest state found from five collinear starts. The list's distances and energies, per Tc, are from rougher runs with fewer k-points, on the structure relaxed from parallel spins. With the full k-points, and relaxed only where that promised a gain, the best other state lies within 0.1 meV per Tc of it. The list leaves out the state without moments, which lies at +345.", "Without a U, the gap in r²SCAN of a compound with moments on an open d shell can be several times too narrow."]}}